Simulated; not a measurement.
{"formula": "Ti4Ru3Cu", "space_group": "Pmmm", "property": "Bader charges", "method": {"name": "r²SCAN, with Bader's analysis of the density", "program": "our DFT code", "known_error": "In our tests on over 100 crystals, our DFT code's and VASP's mean charges of an element differed by 0.01 e in the median, and by about 0.3 e at most, in perchlorates, where our DFT code's match a calculation with all the electrons."}, "notes": ["Sites are numbered by element in the order of the structure's list, and are given only where an element's atoms differ by 0.05 e or more.", "A Bader charge is not an oxidation state: in a salt it's usually smaller, and in an alloy it also counts how the atoms share the space.", "Our own script averages the atoms' charges, and gives any maximum of the density on a bond between two like atoms of a non-metal or metalloid to those atoms.", "Electrons between the atoms, as in an electride, count as an atom's unless the density has a maximum there."], "structure": {"cell": {"a": 3.07, "b": 4.323, "c": 8.663}, "sites": [["Ti", "1a", 0, 0, 0], ["Ti", "1c", 0, 0, 0.5], ["Ti", "2r", 0, 0.5, 0.2495], ["Ru", "1f", 0.5, 0.5, 0], ["Ru", "2s", 0.5, 0, 0.2515], ["Cu", "1h", 0.5, 0.5, 0.5]], "relaxed_in": "r²SCAN", "starting_structure": "a calculated one from the Alexandria database"}, "values": {"mean_charges_e": {"Ti": 1.4, "Ru": -1.54, "Cu": -0.97}, "charges_of_unlike_sites_e": {"Ti1": 1.43, "Ti2": 1.36, "Ti3": 1.39, "Ru1": -1.46, "Ru2": -1.58}, "mean_basin_volumes_Å3": {"Ti": 9.6, "Ru": 20.3, "Cu": 16.0}}, "ground_state": {"method": "r²SCAN", "program": "our DFT code", "energy_above_hull_meV_per_atom": 43, "magnetic_order": "none"}, "run_times": {"this_property": ["Our DFT code, r²SCAN single point with Bader charges (8 atoms, 704 k-points): 43 s on 4 vCPUs (Intel Xeon)."]}}